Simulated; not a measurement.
{"formula": "Cu2HfTe2S", "space_group": "C2/m", "property": "a calculation that gave no result", "of": {"calculation": "the study of a defect in DD-RSH-CAM", "settings": {"put": "vacancy", "on": "S"}}, "method": {"name": "the study of a defect in DD-RSH-CAM, for the crystal as relaxed in r²SCAN", "program": "dft"}, "notes": ["The remaining notes are on the crystal's structure and ground state.", "r²SCAN puts Cu's and Ag's filled d levels too high, so such a compound's gap is typically 0.6 to 1.1 eV too narrow, and can close."], "structure": {"cell": {"a": 20.422, "b": 3.977, "c": 7.238, "beta": 103.85}, "sites": [["Cu", "4i", 0.0536, 0, 0.1445], ["Cu", "4i", 0.2872, 0, 0.5806], ["Hf", "4i", 0.3565, 0, 0.9692], ["Te", "4i", 0.0689, 0, 0.7899], ["Te", "4i", 0.2511, 0, 0.2164], ["S", "4i", 0.403, 0, 0.6972]], "relaxed_in": "r²SCAN", "starting_structure": "a calculated one from the Open Quantum Materials Database"}, "ground_state": {"method": "r²SCAN", "program": "dft", "energy_above_hull_meV_per_atom": 53, "magnetic_order": "none"}, "notes_on_the_results": {"notes": ["In r²SCAN the crystal has almost no gap, so it has no permittivity from which to take a share of exact exchange."]}}